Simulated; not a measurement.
{"formula": "ScMgAgAl", "space_group": "F-43m", "property": "plasma frequency and Fermi velocity", "method": {"name": "r²SCAN", "program": "The DFT code and BoltzTraP2 26.3.1", "known_error": "In our tests on 28 metals, its plasma frequencies missed the measured ones by 13% in the median and were mostly too high, most of all in the magnets Fe and FeSn, at 1.7 and 2.6 times the measured."}, "notes": ["BoltzTraP2 interpolated the bands from 104 irreducible k-points. The sums over the Fermi surface are at 300 K, without spin–orbit coupling. The plasma frequency is Drude's, unscreened. All electrons are taken to have one mean free path λ, which isn't calculated. Correlations that make electrons heavier are left out."], "values": {"plasma_frequency_eV": 5.26, "rms_fermi_velocity_1e5_m_per_s": 7.58, "resistivity_times_mean_free_path_1e-16_ohm_m2": 13.6}, "structure": {"cell": {"a": 6.712}, "sites": [["Sc", "4a", 0, 0, 0], ["Mg", "4b", 0.5, 0.5, 0.5], ["Ag", "4c", 0.25, 0.25, 0.25], ["Al", "4d", 0.75, 0.75, 0.75]], "relaxed_in": "r²SCAN", "starting_structure": "a calculated one from the Alexandria database"}, "ground_state": {"method": "r²SCAN", "program": "dft", "energy_above_hull_meV_per_atom": 64, "magnetic_order": "none"}, "notes_on_the_results": {"notes": ["On their own k-mesh, these sums have 0.35 states per eV and atom at the Fermi level."]}, "run_times": {"this_property": ["r²SCAN single point with band energies, 3 runs (4 atoms, 9×9×9 k-mesh): from 9 s (bands at 45 k-points) to 16 s (bands at 320 k-points) on 4 vCPUs (AMD EPYC), summing to 37 s.", "BoltzTraP2, band interpolation and Boltzmann transport, 2 runs (4 atoms, 3 bands): 7 s (45 irreducible k-points) and 9 s (104 irreducible k-points) on 4 vCPUs (AMD EPYC).", "Together these used 3.5 vCPU-minutes."]}}